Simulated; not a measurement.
{"formula": "TcI4", "space_group": "P2/c", "property": "band gap", "method": {"name": "HSE06, without phonons or spin–orbit coupling", "program": "dft", "known_error": "In our one test on a magnet of a 4d or 5d metal HSE06's gap was about 2 eV wider than the measured one, and in 44 magnetic insulators of 3d metals it missed by 0.7 eV on average."}, "notes": ["Whether the gap is direct is judged in the zone of the magnetic cell, which is twice as large as the crystal's primitive cell and folds its bands.", "Spin–orbit coupling, which is left out, may change this gap.", "The remaining notes are on the crystal's structure and ground state.", "r²SCAN+rVV10 can choose the wrong magnetic order, or give one to a crystal that really has none."], "caution": "The crystal's structure or ground state is in some doubt; see the notes after the results.", "structure": {"cell": {"a": 6.922, "b": 8.047, "c": 6.843, "beta": 108.08}, "sites": [["Tc", "2e", 0, 0.1409, 0.25], ["I", "4g", 0.2327, 0.116, 0.9934], ["I", "4g", 0.2504, 0.3644, 0.4721]], "relaxed_in": "r²SCAN+rVV10", "starting_structure": "a calculated one from the Alexandria database"}, "values": {"band_gap_eV": 1.45, "gap_type": "direct", "least_direct_gap_eV": 1.45, "band_gap_with_spin_orbit_eV": null}, "ground_state": {"method": "r²SCAN+rVV10", "program": "dft", "energy_above_hull_meV_per_atom": 0, "band_gap_eV": 0.89, "band_gap_with_spin_orbit_eV": 0.66, "magnetic_order": "antiferromagnetic"}, "notes_on_the_results": {"notes": ["HSE06 with spin–orbit coupling isn't set up here for magnets. The change that the coupling makes in r²SCAN+rVV10 would leave a gap of 1.22 eV, but what it does to this partly filled shell there needn't hold in HSE06.", "The remaining notes are on the crystal's structure and ground state.", "The ground state's band edges weren't searched for again with spin–orbit coupling, so its gap with that may be too wide."]}, "run_times": {"this_property": ["HSE06 single point with band energies (20 atoms, 12 k-points, bands at 6 k-points, spin-polarised): 2.3 min on 32 vCPUs (Intel Xeon)."]}}